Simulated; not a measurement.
{"formula": "AgAu5Ga2", "space_group": "Immm", "property": "relaxed structure and formation energy", "method": {"name": "r²SCAN", "program": "dft", "known_error": "On alloys and other crystals with few anions or none in our tests, it missed measured formation enthalpies by 0.05 eV per atom and volumes by 1.5% on average. Its competing phases and elements may have used any of our builds. Put on one zero, their energies agreed within 0.13 meV per atom in nine of ten, but about one magnetic run in fifty ended in another state."}, "notes": ["A learned potential took the relaxation's first steps, and DFT finished it. No distortion of lower symmetry was looked for, except any that an order of spins or orbitals brings, so the crystal may be unstable against one.", "The values with spin–orbit coupling rest on a further run, with no atom moved. All the others leave it out.", "The hull is built from a list of measured and predicted phases of these elements, in the same method. Most of those were relaxed by a learned potential and then loosely by DFT, which in a few left the potential's cell as it was.", "In our tests the cohesive energies of 22 transition metals missed by 0.4 eV per atom on average, and a compound carries its elements' errors in proportion.", "The states at the Fermi level are averaged over about 0.1 eV.", "A label such as Au1 counts that element's sites, in the structure's order.", "The formation energy is relative to fcc Ag, fcc Au and α-Ga.", "Our list of phases has no other structure of this formula, so none was compared."], "structure": {"cell": {"a": 3.082, "b": 8.322, "c": 10.874}, "sites": [["Ag", "2a", 0, 0, 0], ["Au", "2d", 0.5, 0, 0.5], ["Au", "8l", 0, 0.2459, 0.3695], ["Ga", "4j", 0.5, 0, 0.259]], "relaxed_in": "r²SCAN", "before_relaxation": {"source": "a calculated one from the Alexandria database", "space_group": "Immm", "cell": {"a": 3.098, "b": 8.406, "c": 11.051}, "sites": [["Ag", "2a", 0, 0, 0], ["Au", "2d", 0.5, 0, 0.5], ["Au", "8l", 0, 0.2451, 0.3697], ["Ga", "4j", 0.5, 0, 0.2582]]}}, "values": {"formation_energy_eV_per_atom": -0.074, "energy_above_hull_meV_per_atom": 68, "cohesive_energy_eV_per_atom": 3.28, "band_gap_eV": 0.0, "states_at_fermi_level_per_eV_per_atom": 0.31, "unenhanced_sommerfeld_coefficient_mJ_per_K2_per_mol_of_atoms": 0.72, "density_g_per_cm3": 14.67, "volume_Å3_per_atom": 17.43, "magnetic_order": "none", "formation_energy_with_spin_orbit_eV_per_atom": -0.077, "band_gap_with_spin_orbit_eV": 0.0, "states_at_fermi_level_with_spin_orbit_per_eV_per_atom": 0.31, "dimensions_of_bonding": 3, "is_polar": false, "nearest_neighbours_Å": {"Au–Ga": 2.53, "Ag–Au": 2.98}, "neighbours": {"Ag": "8 Au at 2.98 Å, 2 Ag at 3.08 Å and 4 Ga at 3.21 Å", "Au1": "2 Ga at 2.62 Å (180° apart) and 10 Au (8 at 2.93 and 2 at 3.08 Å) [cuboctahedron]", "Au2": "3 Ga (1 at 2.53 and 2 at 2.83 Å), 7 Au at 2.84 to 3.08 Å and 2 Ag at 2.98 Å [anticuboctahedron]", "Ga": "7 Au (2 at 2.53, 1 at 2.62 and 4 at 2.83 Å), 2 Ga at 3.08 Å and 2 Ag at 3.21 Å"}, "lowest_mixture_of_other_formulas": [{"formula": "Au3Ga2", "space_group": "Pnma", "share_of_atoms": 0.625, "formation_energy_eV_per_atom": -0.187, "structure_is_from": "Alexandria"}, {"formula": "Ag2Au3", "space_group": "P4/m", "share_of_atoms": 0.208, "formation_energy_eV_per_atom": -0.071, "structure_is_from": "OQMD"}, {"formula": "AgAu3", "space_group": "Pm-3m", "share_of_atoms": 0.167, "formation_energy_eV_per_atom": -0.06, "structure_is_from": "the Materials Project"}], "energy_above_that_mixture_meV_per_atom": 68}, "notes_on_the_results": {"notes": ["No lower state came from starting with parallel spins."]}, "run_times": {"relaxation_and_ground_state": ["The learned potential PET-MAD, first guess at the structure, which DFT may not use (8 atoms): 13 s on 4 vCPUs (AMD EPYC).", "r²SCAN single point, 5 runs (8 atoms): from 9 s (288 k-points, light settings) to 18 s (648 k-points) on 4 vCPUs (AMD EPYC), summing to 68 s.", "r²SCAN relaxation, 2 runs (8 atoms, 7 steps): 12 s (288 k-points) and 14 s (648 k-points) on 16 vCPUs (AMD EPYC).", "r²SCAN single point with band energies (8 atoms, 375 k-points, bands at 259 k-points): 9 s on 16 vCPUs (AMD EPYC).", "r²SCAN single point with density of states (8 atoms, 144 k-points, 1,152-point k-mesh for the density of states): 22 s on 4 vCPUs (AMD EPYC).", "r²SCAN+SOC single point with density of states (8 atoms, 144 k-points, 1,152-point k-mesh for the density of states): 27 s on 16 vCPUs (AMD EPYC).", "Together these used 23 vCPU-minutes."]}}